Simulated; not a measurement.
{"formula": "MgTaPd6", "space_group": "P4/mmm", "property": "relaxed structure and formation energy", "method": {"name": "r²SCAN", "program": "dft", "known_error": "On alloys and other crystals with few anions or none in our tests, it missed measured formation enthalpies by 0.05 eV per atom and volumes by 1.5% on average. Its competing phases and elements may have used any of our builds. Put on one zero, their energies agreed within 0.13 meV per atom in nine of ten, but about one magnetic run in fifty ended in another state."}, "notes": ["A learned potential took the relaxation's first steps, and DFT finished it. No distortion of lower symmetry was looked for, except any that an order of spins or orbitals brings, so the crystal may be unstable against one.", "The values with spin–orbit coupling rest on a further run, with no atom moved. All the others leave it out.", "The hull is built from a list of measured and predicted phases of these elements, in the same method. Most of those were relaxed by a learned potential and then loosely by DFT, which in a few left the potential's cell as it was.", "In our tests the cohesive energies of 22 transition metals missed by 0.4 eV per atom on average, and a compound carries its elements' errors in proportion.", "The states at the Fermi level are averaged over about 0.1 eV.", "A label such as Pd1 counts that element's sites, in the structure's order.", "The formation energy is relative to hcp Mg, bcc Ta and fcc Pd (ferromagnetic in r²SCAN, unlike the real metal; the moments lower that metal by about 10 meV per Pd atom)."], "caution": "Some of these results are doubtful; see the notes after them.", "structure": {"cell": {"a": 3.941, "c": 7.825}, "sites": [["Mg", "1a", 0, 0, 0], ["Ta", "1b", 0, 0, 0.5], ["Pd", "1c", 0.5, 0.5, 0], ["Pd", "1d", 0.5, 0.5, 0.5], ["Pd", "4i", 0, 0.5, 0.2575]], "relaxed_in": "r²SCAN", "before_relaxation": {"source": "a calculated one from the Alexandria database", "space_group": "P4/mmm", "cell": {"a": 3.971, "c": 7.903}, "sites": [["Mg", "1a", 0, 0, 0], ["Ta", "1b", 0, 0, 0.5], ["Pd", "1c", 0.5, 0.5, 0], ["Pd", "1d", 0.5, 0.5, 0.5], ["Pd", "4i", 0, 0.5, 0.257]]}}, "values": {"formation_energy_eV_per_atom": -0.549, "energy_above_hull_meV_per_atom": 8, "cohesive_energy_eV_per_atom": 4.83, "band_gap_eV": 0.0, "states_at_fermi_level_per_eV_per_atom": 0.36, "unenhanced_sommerfeld_coefficient_mJ_per_K2_per_mol_of_atoms": 0.85, "density_g_per_cm3": 11.53, "volume_Å3_per_atom": 15.19, "magnetic_order": "none", "formation_energy_with_spin_orbit_eV_per_atom": -0.547, "band_gap_with_spin_orbit_eV": 0.0, "states_at_fermi_level_with_spin_orbit_per_eV_per_atom": 0.36, "dimensions_of_bonding": 3, "is_polar": false, "nearest_neighbours_Å": {"Pd–Pd": 2.74, "Ta–Pd": 2.74, "Mg–Pd": 2.79}, "neighbours": {"Mg": "12 Pd (4 at 2.79 and 8 at 2.82 Å) [cuboctahedron]", "Ta": "12 Pd (8 at 2.74 and 4 at 2.79 Å) [cuboctahedron]", "Pd1": "4 Mg at 2.79 Å and 8 Pd at 2.82 Å [cuboctahedron]", "Pd2": "8 Pd at 2.74 Å and 4 Ta at 2.79 Å [cuboctahedron]", "Pd3": "2 Ta at 2.74 Å, 8 Pd (2 at 2.74, 4 at 2.79 and 2 at 2.82 Å) and 2 Mg at 2.82 Å [cuboctahedron]"}, "shortest_distances_of_other_pairs_Å": {"Mg–Ta": 3.91, "Mg–Mg": 3.94, "Ta–Ta": 3.94}, "lowest_mixture_of_other_formulas": [{"formula": "MgTa2Pd9", "space_group": "P4/mmm", "share_of_atoms": 0.667, "formation_energy_eV_per_atom": -0.517, "structure_is_from": "Alexandria"}, {"formula": "MgPd2", "space_group": "Pnma", "share_of_atoms": 0.208, "formation_energy_eV_per_atom": -0.587, "structure_is_from": "the Materials Project"}, {"formula": "TaPd8", "space_group": "I4/mmm", "share_of_atoms": 0.125, "formation_energy_eV_per_atom": -0.328, "structure_is_from": "OQMD"}], "energy_above_that_mixture_meV_per_atom": -41}, "notes_on_the_results": {"notes": ["The crystal lies 8 meV per atom above another structure of this formula, one built by analogy with a form of MgPd₆Al, in space group P4/mmm too but with its atoms arranged differently. That structure has a formation energy of −0.558 eV per atom and 15.1 Å³ per atom, and is listed with 8 atoms in its primitive cell. On its own mesh of k-points, that structure's gap is zero in r²SCAN.", "The relaxed crystal is itself among the listed phases, one from Alexandria.", "No lower state came from starting with parallel spins."]}, "run_times": {"relaxation_and_ground_state": ["The learned potential PET-MAD, first guess at the structure, which DFT may not use (8 atoms): 11 s on 4 vCPUs (AMD EPYC).", "r²SCAN single point, 5 runs (8 atoms): from 9 s (64 k-points, spin-polarised) to 14 s (810 k-points) on 4 vCPUs (AMD EPYC), summing to 57 s.", "r²SCAN relaxation (8 atoms, 294 k-points, 5 steps): 13 s on 4 vCPUs (AMD EPYC).", "r²SCAN single point with band energies (8 atoms, 384 k-points, bands at 186 k-points): 17 s on 4 vCPUs (AMD EPYC).", "r²SCAN single point with density of states (8 atoms, 144 k-points, 1,152-point k-mesh for the density of states): 17 s on 4 vCPUs (AMD EPYC).", "r²SCAN+SOC single point with density of states (8 atoms, 144 k-points, 1,152-point k-mesh for the density of states): 16 s on 16 vCPUs (AMD EPYC).", "Together these used 12 vCPU-minutes."]}}